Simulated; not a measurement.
{"formula": "Ti4Cr9", "space_group": "R-3m", "property": "electric field gradients and quadrupole couplings", "method": {"name": "r²SCAN", "program": "dft", "known_error": "In our tests on 74 crystals, none a known magnet or with a U, 83 quadrupole couplings lay typically 10% from the measured ones, but small ones can be far off, and in four salts with nearly degenerate d orbitals Fe's Mössbauer splittings were mostly 1.6 to 3 times too large."}, "notes": ["The gradients are for atoms at rest. Vzz is the tensor's principal value of largest size. A coupling is the size of eQVzz/h, for the isotope's tabulated quadrupole moment Q (Stone, IAEA, INDC(NDS)-0833, 2021). A site's number counts its element's sites in the structure's order.", "The gradients are those of the magnetic state, whose order, uneven filling of the orbitals or slight distortion can give a site a gradient or an asymmetry that the structure's symmetry forbids. Where it makes a site's atoms differ, the largest is given. An NQR line leaves out the hyperfine field of that order, which would split it.", "The remaining notes are on the crystal's structure and ground state.", "r²SCAN puts the magnetic metals Cr, Fe and Co too low in energy beside many of their compounds, so one that has been made can seem unstable, most of all where that element is among its competing phases.", "r²SCAN can give a metal moments that are too large, or that the real one lacks, and can choose the wrong order."], "caution": "Some of these results are doubtful; see the notes after them.", "structure": {"cell": {"a": 4.751, "c": 26.389}, "sites": [["Ti", "6c", 0, 0, 0.1682], ["Ti", "6c", 0, 0, 0.3518], ["Cr", "3a", 0, 0, 0], ["Cr", "6c", 0, 0, 0.4563], ["Cr", "18h", 0.1654, 0.8346, 0.7429]], "relaxed_in": "r²SCAN", "starting_structure": "a calculated one from the Open Quantum Materials Database"}, "values": {"sites": {"Ti1": {"Vzz_1e21_V_per_m2": -4.18, "asymmetry": 0.0, "Vzz_axis": "along c", "isotope": "49Ti", "quadrupole_coupling_size_MHz": 25.0, "highest_NQR_line_MHz": 5.35}, "Ti2": {"Vzz_1e21_V_per_m2": 0.24, "asymmetry": 0.0, "Vzz_axis": "along c (towards a neighbouring Cr)", "isotope": "49Ti", "quadrupole_coupling_size_MHz": 1.43, "highest_NQR_line_MHz": 0.307}, "Cr1": {"Vzz_1e21_V_per_m2": -2.67, "asymmetry": 0.0, "isotope": "53Cr", "quadrupole_coupling_size_MHz": 9.67, "highest_NQR_line_MHz": 4.84}, "Cr2": {"Vzz_1e21_V_per_m2": 1.5, "asymmetry": 0.0, "isotope": "53Cr", "quadrupole_coupling_size_MHz": 5.42, "highest_NQR_line_MHz": 2.71}, "Cr3": {"Vzz_1e21_V_per_m2": 1.01, "asymmetry": 0.94, "isotope": "53Cr", "quadrupole_coupling_size_MHz": 3.68, "highest_NQR_line_MHz": 2.09}}}, "ground_state": {"method": "r²SCAN", "program": "dft", "energy_above_hull_meV_per_atom": 156, "magnetic_order": "antiferromagnetic"}, "notes_on_the_results": {"notes": ["At Cr1, Cr2 and Cr3, a coarser mesh of k-points may change the gradient by up to a quarter, or by 0.04 × 10²¹ V/m² where it is small.", "Where the asymmetry is near 1, Vzz's sign and axis say little."]}, "run_times": {"this_property": ["r²SCAN single point with electric field gradients, 2 runs (26 atoms, spin-polarised): 65 s (196 k-points) and 95 s (361 k-points) on 16 vCPUs (AMD EPYC)."]}}